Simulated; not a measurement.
{"formula": "Mn6O5F7", "space_group": "C2", "property": "band gap", "method": {"name": "HSE06, without phonons or spin–orbit coupling", "program": "dft", "known_error": "In our tests HSE06 left no gap in two magnets that are measured to have one of about 1 eV or more."}, "notes": ["The calculation keeps the crystal's symmetry, so it could miss a gap that needs orbitals or charges to order, or atoms to pair.", "The remaining notes are on the crystal's structure and ground state.", "r²SCAN+U can choose the wrong magnetic order, or give one to a crystal that really has none."], "caution": "The crystal's structure or ground state is in some doubt; see the notes after the results.", "values": {"band_gap_eV": 0.0, "sizes_of_the_largest_moments_within_atomic_spheres_μB": {"Mn": 3.64, "O": 0.12}}, "structure": {"cell": {"a": 9.378, "b": 6.255, "c": 7.793, "beta": 115.98}, "sites": [["Mn", "2a", 0, 0, 0], ["Mn", "2b", 0, 0.0297, 0.5], ["Mn", "4c", 0.1642, 0.5298, 0.665], ["Mn", "4c", 0.1761, 0.5305, 0.1758], ["O", "2a", 0, 0.7081, 0], ["O", "4c", 0.1625, 0.2289, 0.6627], ["O", "4c", 0.1627, 0.8314, 0.6636], ["F", "2a", 0, 0.3166, 0], ["F", "4c", 0.0612, 0.5262, 0.3692], ["F", "4c", 0.1061, 0.0272, 0.2881], ["F", "4c", 0.2302, 0.0215, 0.0379]], "relaxed_in": "r²SCAN+U (U = 1.7 eV on Mn)", "starting_structure": "a calculated one from the Materials Project"}, "ground_state": {"method": "r²SCAN+U", "program": "dft", "energy_above_hull_meV_per_atom": 36, "band_gap_eV": 0.0, "magnetic_order": "antiferromagnetic", "kind_of_order_is_decided_in_this_method": false}, "notes_on_the_results": {"notes": ["The valence and conduction bands overlap, by at least 0.36 eV.", "The remaining notes are on the crystal's structure and ground state.", "The magnetic order is undecided, since the lowest states are too close to rank with confidence.", "The crystal comes out as a metal with its U, which suits insulators: a U favours moments, and an order of charges or orbitals that would open a gap can be missed."]}, "run_times": {"this_property": ["HSE06 single point with band energies, 2 runs (36 atoms, 48 k-points, bands at 6 k-points, spin-polarised): 1.7 to 2.1 min each on 32 vCPUs (AMD EPYC).", "PBEsol+U single point, 2 runs (36 atoms, 9 k-points, spin-polarised): 15 to 17 s each on 4 vCPUs (AMD EPYC).", "PBEsol+U search for the lowest filling of the orbitals (36 atoms, 9 k-points, spin-polarised, light settings): 2.7 min on 4 vCPUs (AMD EPYC).", "Together these used 2.3 vCPU-hours."]}}